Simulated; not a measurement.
{"formula": "Ga2SiTe", "space_group": "I-42d", "property": "Pockels effect", "method": {"name": "r²SCAN perturbation theory for χ⁽²⁾, the Raman tensors and the Born charges, and r²SCAN+rVV10 finite displacements for the vibrations at Γ, in a clamped cell at 0 K and at low optical frequency", "program": "The DFT code, with our own scripts for combining those by Veithen, Gonze and Ghosez's formula", "known_error": "In our tests on three crystals whose gaps in r²SCAN are under 1.5 eV, CdSe's r was 0.9 times the measured one, GaAs's 1.4 times, and CuCl's had the wrong sign."}, "notes": ["r is in Voigt's notation, with x, y and z along a, b and c. Symmetry gives the entries that aren't listed, and all change sign in the inverted crystal.", "Each largest value is over all polarisations of the light and directions of the field. The field's sense, which isn't given, is the one that makes r positive, and its parts' signs follow that.", "A field E changes the refractive index n by −n³rE/2.", "The values leave out spin–orbit coupling.", "The remaining notes are on the crystal's structure and ground state.", "Without spin–orbit coupling, a narrow gap in r²SCAN+rVV10 of a compound of Sb, Te, Hg or Tl can be too wide as well as too narrow.", "With spin–orbit coupling a gap in r²SCAN+rVV10 is usually too narrow, so it needn't be nearer the real one than the gap without."], "values": {"largest_r_pm_per_V": 4.24, "largest_n3r_pm_per_V": 181, "largest_n3r_over_the_permittivity_along_the_field_pm_per_V": 12.5, "of_the_largest_r": {"light_polarised": "at θ = 55° from z and φ = 45° from x", "field": "at θ = 55° from z and φ = 45° from x", "electrons_part_pm_per_V": 4.5, "ions_part_pm_per_V": -0.26, "clamped_permittivity_along_the_field": 14.5, "vibrations_that_give_most": [{"frequency_cm-1": 337, "part_pm_per_V": -0.16, "kinetic_energy": "87% on Si and 13% on Ga"}, {"frequency_cm-1": 390, "part_pm_per_V": -0.1, "kinetic_energy": "75% on Si and 25% on Ga"}, {"frequency_cm-1": 152, "part_pm_per_V": 0.08, "kinetic_energy": "57% on Te and 37% on Ga"}]}, "r_pm_per_V": {"r41": 3.67, "r63": 3.67}, "electrons_parts_pm_per_V": {"r41": 3.93, "r63": 3.84}, "ions_parts_pm_per_V": {"r41": -0.25, "r63": -0.18}, "refractive_indices_for_light_polarised": {"across c": 3.506, "along c": 3.468}}, "structure": {"cell": {"a": 5.882, "c": 11.786}, "sites": [["Ga", "8d", 0.2003, 0.25, 0.125], ["Si", "4a", 0, 0, 0], ["Te", "4b", 0, 0, 0.5]], "relaxed_in": "r²SCAN+rVV10", "starting_structure": "a calculated one from the Alexandria database"}, "ground_state": {"method": "r²SCAN+rVV10", "program": "dft", "energy_above_hull_meV_per_atom": 28, "magnetic_order": "none"}, "notes_on_the_results": {"notes": ["The electrons' response keeps r²SCAN's own gap, which is about 1.1 eV on its k-mesh, though a mesh can miss the band edges. The cell is clamped, as above its acoustic resonances, so the part that a piezoelectric strain adds is left out.", "The product n³r is largest for about the same light and field as r.", "The ratio of n³r to the clamped permittivity along the field is largest for about the same light and field as r."]}, "run_times": {"this_property": ["r²SCAN DFPT Raman tensors and χ⁽²⁾ with their ground state (8 atoms, 4×4×4 k-mesh, 9×9×9 k-mesh for the density and further k-points of its own for the field's response): 15 min on 16 vCPUs (AMD EPYC).", "r²SCAN+rVV10 finite-difference Γ-point phonons with their ground state (8 atoms, 147 k-points): 37 s on 16 vCPUs (AMD EPYC).", "r²SCAN DFPT permittivity and Born charges with their ground state (8 atoms, 147 k-points, 8×8×8 k-mesh for the density and further k-points of its own for the field's response): 2.3 min on 4 vCPUs (AMD EPYC 9R45).", "Together these used 4.3 vCPU-hours."]}}